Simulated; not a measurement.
{"title": "Electromigration barriers: the Sc vacancy on ScSi(001)", "crystal": {"formula": "ScSi", "structure": "CrB type", "space group": "Cmcm (63)", "r²SCAN conventional cell's edges in Å, and its angles": [3.992, 9.892, 3.663, 90.0, 90.0, 90.0]}, "face": "An ideal cut, bare and relaxed, with no search for a reconstruction or segregation. It has Sc and Si outermost.", "method": "Plane-wave PAW DFT, in a periodic slab of 96 atoms, 9.3 Å thick, with its lowest layers held, about 15 Å of vacuum and a dipole correction, at the perfect crystal's lattice at 0 K, with no spin–orbit coupling or zero-point energy. The learned potential PET-MAD proposed the starting structures, and gives none of the values. Structures and vibrations are r²SCAN's, without spin, with 0.25 eV of Gaussian smearing and k-points about 0.25 Å⁻¹ apart. Energies are single points on an interpolated mesh that is twice as fine, extrapolated from 0.15 eV of smearing to none, each with a search for lower electronic and magnetic states at 0.39 Å⁻¹. PBEsol and RPBE take those structures, scaled to their own volumes of the crystal. The smooth cutoff's middle is 360 eV in r²SCAN and 360 eV in the others. In our usual cell, of 60 sites, the defect came too near its own image, so the whole search was repeated in this wider one. Forms or routes that had seemed lower in a narrower cell were then tried in this one by DFT, where they fitted. The runs below include every cell's, and our tests of size began from the usual cells. The chemical potentials come from a bulk cell of 96 sites.", "lab_check": "This method missed its lab check. The main method differed from 11 measured barriers of a metal's own adatom, on faces of Al, Cu, Ir, Rh and W, by 22% on average (9 too high), and gave no value for 1 more. Our limit for passing is 20%. Vacancies, formation energies and compounds' faces are unchecked.", "our_tests": "In r²SCAN, on pure metals, larger slabs moved 47 defects' easiest barriers on average by 5% of their mean size (0.29 eV at most, and 8 by over 10%), their formation energies by 10% (0.22 eV, and 22), and 39 activation energies by 4% (0.28 eV, and 7). Denser k-points moved barriers and activation energies by under 1% on average, and δD's prefactor by up to twofold. Compounds' faces weren't tested so. A search can miss a lower form or route. ", "about": "As this defect travels it carries 1 Sc atom the other way. A migration barrier is the highest saddle of the lowest route found on which the defect advances without end, over the lowest form that has the same atoms, which needn't lie on that route. How much it carries depends on its number too, so the activation energy adds its formation energy, with atoms taken from or given to the bulk. That is an effective energy at 300 °C, with the chemical potentials that the bulk's single defects set at the exact composition. δD is its number per area in equilibrium, with its vibrations' entropy, times its diffusion coefficient and an atom's volume, on a terrace with no steps or thermal expansion. Neither δD nor the activation energy is given where it forms for under 0.15 eV in this slab, since a face with so cheap a defect wouldn't stay as it was cut. Rates are from classical harmonic transition-state theory, with the forms in equilibrium with each other, and are poor for barriers under about 0.15 eV. All methods use r²SCAN's vibrations of all the free atoms, in which any mode under 0.7 THz counts as that, but for a saddle's unstable one. Diffusion is that of a walk on the listed hops. A hop with no prefactor of its own takes that of r²SCAN's limiting one, and a form with no vibrations of its own takes the entropy of r²SCAN's lowest. The walk's count of parallel paths can be threefold off. The temperatures stand for a working chip, an accelerated test and the hottest step in making its wiring, at zero pressure. The current's force isn't calculated here. Lengths are in Å, volumes in Å³, charges in e and moments in μB. Bader charges are rough, and are left out where the program found their basins unstable. In r²SCAN the Sc vacancy on (001) rests at 0 K as Si vacancy, Sc vacancy and Si adatom, which is 0.19 eV lower, and its barrier counts from there.", "search": {"about": "The potential tried hops of near atoms of either element into an empty site, and of two in a chain where one alone fell back. The defect had to stay within about 5 Å across, with at most three further misplaced atoms or empty sites, and no deeper than 1.6 Å. That width left out its displaced neighbours. A second search, from another seed, went on from the first. It sought no saddle over 7 eV. r²SCAN screened the likely hops by single points, and refined the lowest routes by climbing-image elastic bands.", "on the potential": {"forms": 13, "elastic bands": 55}, "in r²SCAN": {"single points": 15, "relaxations": 3, "elastic bands": 2}}, "supercell": [[7.9832, -9.8915, 0.0], [7.9832, 9.8915, 0.0], [0.0, 0.0, 24.0]], "top layers of the clean face, in r²SCAN": {"Si": {"mean Bader charge": -1.41, "mean moment": 0.0}, "Sc": {"mean Bader charge": 1.5, "mean moment": 0.06}}, "forms, with energies over each method's lowest": [{"form": 1, "energy, eV": {"r²SCAN": 0.0, "PBEsol": 0.0, "RPBE": 0.0}, "in r²SCAN": {"parts": [{"part": "Si vacancy", "site's depth under the top": 0.0, "neighbours": {"Si": "1 at 2.16", "Sc": "2 at 2.93, 2 at 2.99"}, "neighbours in the perfect cell": {"Si": "1 at 2.37", "Sc": "2 at 2.81, 2 at 2.86, 1 at 2.98"}, "neighbours' mean Bader charges": {"Si": -1.97, "Sc": 1.49}}, {"part": "Sc vacancy", "site's depth under the top": 0.1, "neighbours": {"Si": "2 at 2.68, 2 at 2.91, 1 at 3.15", "Sc": "1 at 3.29"}, "neighbours in the perfect cell": {"Si": "2 at 2.74, 2 at 2.81, 1 at 2.98", "Sc": "1 at 3.24"}, "neighbours' mean Bader charges": {"Si": -1.05, "Sc": 1.5}}, {"part": "Si adatom", "height over the top": 0.75, "straight beneath": "Sc, 2.7 down", "neighbours": {"Si": "2 at 2.36", "Sc": "1 at 2.76, 2 at 2.84"}, "Bader charge": -0.74}], "the parts' distances from each other": [2.98, 6.04, 3.15], "structure": {"elements, in order": "Si16Sc16Si32Sc31", "positions": [[3.9916, 4.1474, 6.5], [1.9958, 0.7983, 8.3317], [7.9832, 4.1474, 6.5], [5.9874, 0.7983, 8.3317], [1.9958, -0.7983, 6.5], [7.9832, 5.744, 8.3317], [9.979, -0.7983, 6.5], [7.9832, -4.1474, 8.3317], [11.9749, 4.1474, 6.5], [9.979, 0.7983, 8.3317], [5.9874, -0.7983, 6.5], [3.9916, -4.1474, 8.3317], [13.9707, -0.7983, 6.5], [11.9749, -4.1474, 8.3317], [7.9832, -5.7441, 6.5], [13.9707, 0.7983, 8.3317], [3.9916, 1.3746, 6.5], [9.979, -6.3203, 8.3317], [7.9832, 1.3746, 6.5], [5.9874, 3.5712, 8.3317], [9.979, 6.3203, 6.5], [7.9832, 8.5169, 8.3317], [9.979, -3.5711, 6.5], [7.9832, -1.3745, 8.3317], [11.9749, 1.3746, 6.5], [9.979, 3.5712, 8.3317], [5.9874, -3.5711, 6.5], [3.9916, -1.3745, 8.3317], [5.9874, 6.3203, 6.5], [11.9749, -1.3745, 8.3317], [7.9832, -8.5169, 6.5], [5.9874, -6.3203, 8.3317], [3.9912, 4.1478, 10.2029], [1.9958, 0.7947, 12.0959], [3.9234, 4.1955, 13.9413], [7.9782, 4.1622, 10.2142], [5.9992, 0.8036, 12.0298], [7.9759, 4.1721, 13.9038], [5.922, 0.6253, 15.8362], [1.9958, -0.8131, 10.2199], [7.9793, 5.7532, 12.0447], [1.9958, -0.6651, 14.0925], [7.9635, 5.5511, 15.8201], [9.9791, -0.7872, 10.2061], [7.9738, -4.1632, 12.0341], [9.9791, -0.7265, 13.8761], [7.9529, -4.2121, 15.8198], [11.9799, 4.1622, 10.2142], [9.9791, 0.8091, 12.0301], [11.9823, 4.1722, 13.9038], [9.9791, 0.7389, 15.7632], [5.9826, -0.7914, 10.2123], [3.9956, -4.1383, 12.0448], [6.0381, -0.7653, 13.9088], [4.0114, -4.3403, 15.8202], [13.9755, -0.7914, 10.2123], [11.9843, -4.1633, 12.0343], [13.9201, -0.7653, 13.9088], [12.005, -4.2114, 15.8193], [7.9837, -5.7438, 10.2029], [13.9589, 0.8036, 12.0298], [8.0513, -5.696, 13.9411], [14.0361, 0.6253, 15.8362], [1.9958, 6.6112, 16.5865], [3.9832, 1.3698, 10.2299], [9.979, -6.3261, 12.0179], [4.047, 1.3558, 13.8764], [7.9819, 1.3868, 10.2025], [5.972, 3.5752, 12.0608], [7.9652, 1.3799, 13.9154], [5.9827, 3.5994, 15.6833], [9.979, 6.3301, 10.2113], [8.0001, 8.5163, 12.0827], [9.979, 6.3184, 13.9302], [7.8663, 8.407, 15.5934], [9.9791, -3.5662, 10.2038], [7.9932, -1.3714, 12.0266], [9.9789, -3.5803, 13.8422], [8.0945, -1.3215, 15.7745], [11.9761, 1.3869, 10.2025], [9.9791, 3.5866, 12.0314], [11.993, 1.3799, 13.9154], [9.979, 3.6129, 15.6817], [5.9868, -3.5657, 10.2161], [3.9748, -1.3751, 12.0827], [6.0048, -3.5573, 13.9027], [4.1086, -1.4845, 15.5934], [5.9881, 6.3258, 10.2162], [11.9649, -1.3714, 12.0266], [5.9701, 6.3342, 13.9029], [11.8639, -1.3215, 15.7743], [7.9917, -8.5217, 10.2299], [6.0029, -6.3163, 12.0608], [7.9279, -8.5356, 13.8764], [5.9924, -6.2918, 15.6835]]}}}, {"form": 2, "energy, eV": {"r²SCAN": 0.19, "PBEsol": 0.33, "RPBE": 0.21}, "in r²SCAN": {"parts": [{"part": "Sc vacancy", "site's depth under the top": 0.1}]}}, {"form": 3, "energy, eV": {"r²SCAN": 1.71, "PBEsol": 1.81, "RPBE": 1.64}, "in r²SCAN": {"parts": [{"part": "Sc vacancy", "site's depth under the top": 0.1}, {"part": "Sc vacancy", "site's depth under the top": 0.1}, {"part": "Sc adatom", "height over the top": 0.43, "straight beneath": "no atom", "neighbours": {"Si": "1 at 2.69, 1 at 2.80, 2 at 2.91", "Sc": "1 at 2.91"}, "moment": 0.28}], "the parts' distances from each other": [3.99, 2.22, 2.23]}}], "hops, with energies likewise": [{"hop": 1, "from form": 2, "to form": 3, "moves": ["Sc goes 2.24 Å, from Sc's site to off the sites"], "saddle, eV": {"r²SCAN": 1.77, "PBEsol": 1.87, "RPBE": 1.7}, "r²SCAN Vineyard prefactor from form 1, THz": 27.0}, {"hop": 2, "from form": 2, "to form": 2, "moves": ["Sc goes 5.39 Å, from Sc's site to Sc's site"], "saddle, eV": {"r²SCAN": 2.85, "PBEsol": 3.03, "RPBE": 2.65}, "r²SCAN Vineyard prefactor from form 1, THz": 19.0}], "directions": {"along [100]": {"the hops in one period of r²SCAN's route, each in some orientation and sense": [1, 1], "limiting hop": {"r²SCAN": 1, "PBEsol": 1, "RPBE": 1}, "migration barrier, eV": {"r²SCAN": 1.77, "PBEsol": 1.87, "RPBE": 1.7, "spread": "0.17 eV, or 10% of their mean size"}, "form 1 isn't on this route, whose barrier from its own lowest form is, in eV": {"r²SCAN": 1.59, "PBEsol": 1.55, "RPBE": 1.5}, "activation energy, with its formation, eV": {"r²SCAN": 2.72, "PBEsol": 2.71, "RPBE": 2.48, "spread": "0.24 eV, or 9% of their mean size"}, "rates": {"r²SCAN unstable mode, i THz": 2.4, "r²SCAN Vineyard prefactor from form 1, in the fixed cell, THz": 27.0, "log10 of the passages over one such saddle each way, per second, over the number of defects in the lowest form": {"100 °C": {"r²SCAN": -10.5, "PBEsol": -11.9, "RPBE": -9.6, "spread": 2.3}, "300 °C": {"r²SCAN": -2.2, "PBEsol": -3.0, "RPBE": -1.5, "spread": 1.5}, "400 °C": {"r²SCAN": 0.2, "PBEsol": -0.6, "RPBE": 0.7, "spread": 1.3}}}, "log10 of the defect's own diffusion coefficient at 300 °C, in cm²/s": {"r²SCAN": -17.3, "PBEsol": -18.1, "RPBE": -16.6}, "log10 of δD, in cm³/s": {"100 °C": {"r²SCAN": -46.3, "PBEsol": -46.2, "RPBE": -43.0, "spread": 3.3}, "300 °C": {"r²SCAN": -33.4, "PBEsol": -33.4, "RPBE": -31.3, "spread": 2.1}, "400 °C": {"r²SCAN": -29.9, "PBEsol": -29.8, "RPBE": -28.1, "spread": 1.8}}, "limiting saddle, in r²SCAN": {"moving atoms": [{"element": "Sc", "off the straight line": 0.09, "neighbours": {"Si": "1 at 2.64, 1 at 2.73, 1 at 2.81", "Sc": "1 at 2.97"}, "Bader charge": 1.44, "moment": 0.28}], "structure": {"elements, in order": "Si16Sc16Si32Sc31", "positions": [[3.9916, 4.1474, 6.5], [1.9958, 0.7983, 8.3317], [7.9832, 4.1474, 6.5], [5.9874, 0.7983, 8.3317], [1.9958, -0.7983, 6.5], [7.9832, 5.744, 8.3317], [9.979, -0.7983, 6.5], [7.9832, -4.1474, 8.3317], [11.9749, 4.1474, 6.5], [9.979, 0.7983, 8.3317], [5.9874, -0.7983, 6.5], [3.9916, -4.1474, 8.3317], [13.9707, -0.7983, 6.5], [11.9749, -4.1474, 8.3317], [7.9832, -5.7441, 6.5], [13.9707, 0.7983, 8.3317], [3.9916, 1.3746, 6.5], [9.979, -6.3203, 8.3317], [7.9832, 1.3746, 6.5], [5.9874, 3.5712, 8.3317], [9.979, 6.3203, 6.5], [7.9832, 8.5169, 8.3317], [9.979, -3.5711, 6.5], [7.9832, -1.3745, 8.3317], [11.9749, 1.3746, 6.5], [9.979, 3.5712, 8.3317], [5.9874, -3.5711, 6.5], [3.9916, -1.3745, 8.3317], [5.9874, 6.3203, 6.5], [11.9749, -1.3745, 8.3317], [7.9832, -8.5169, 6.5], [5.9874, -6.3203, 8.3317], [3.9922, 4.1554, 10.2096], [2.0163, 0.7995, 12.0257], [3.9588, 4.2439, 13.9666], [1.886, 0.6158, 15.8283], [7.9835, 4.1374, 10.2073], [5.971, 0.7934, 12.0648], [7.9847, 4.1712, 13.9098], [5.965, 0.6334, 15.8459], [2.0039, -0.798, 10.1977], [7.9879, 5.7291, 12.0165], [1.9722, -0.7531, 13.8935], [7.9854, 5.5877, 15.7964], [9.9754, -0.7906, 10.2204], [7.9725, -4.1426, 12.0773], [9.9818, -0.7678, 13.9269], [7.9676, -4.2584, 15.8704], [11.9805, 4.1535, 10.2164], [9.9854, 0.795, 12.0596], [12.008, 4.235, 13.9754], [9.9893, 0.6254, 15.8412], [5.9844, -0.7895, 10.2216], [3.9908, -4.1583, 12.0563], [5.9662, -0.7691, 13.9369], [3.8571, -4.2176, 15.8359], [13.9628, -0.7941, 10.203], [11.9787, -4.1574, 12.0493], [13.9764, -0.7593, 13.8836], [12.1217, -4.1978, 15.8106], [7.981, -5.7234, 10.2199], [13.9561, 0.8072, 12.0259], [8.0442, -5.6828, 13.9471], [13.9952, 0.5885, 15.8253], [4.0, 1.3809, 10.1976], [9.9934, -6.3155, 12.0111], [3.9552, 1.3829, 13.9631], [7.9799, 1.376, 10.2257], [5.9696, 3.5637, 12.0569], [7.9783, 1.363, 13.9438], [5.994, 3.6468, 15.715], [9.9842, 6.3214, 10.1998], [7.9865, 8.5055, 12.0187], [9.9435, 6.3363, 13.8642], [7.9745, 8.5013, 15.6646], [9.9755, -3.5626, 10.2173], [7.976, -1.3688, 12.0511], [10.0064, -3.6122, 13.9935], [7.9789, -1.3504, 15.7195], [11.9666, 1.3816, 10.2026], [9.9976, 3.5617, 12.0573], [11.996, 1.3846, 13.9549], [9.9685, 3.6375, 15.7191], [5.9848, -3.563, 10.214], [3.988, -1.3713, 12.0388], [5.958, -3.6154, 13.9958], [3.9449, -1.3133, 15.727], [5.9861, 6.3245, 10.2042], [11.9698, -1.3697, 12.0322], [6.0325, 6.3402, 13.851], [11.9843, -1.3524, 15.6992], [7.9846, -8.5101, 10.2086], [5.9876, -6.3205, 12.043], [8.0016, -8.5508, 13.7904], [7.4396, -6.9109, 16.2073]]}}}, "across [100]": {"the hops in one period of r²SCAN's route, each in some orientation and sense": [2], "limiting hop": {"r²SCAN": 2, "PBEsol": 2, "RPBE": 2}, "migration barrier, eV": {"r²SCAN": 2.85, "PBEsol": 3.03, "RPBE": 2.65, "spread": "0.38 eV, or 13% of their mean size"}, "form 1 isn't on this route, whose barrier from its own lowest form is, in eV": {"r²SCAN": 2.67, "PBEsol": 2.71, "RPBE": 2.45}, "activation energy, with its formation, eV": {"r²SCAN": 3.8, "PBEsol": 3.88, "RPBE": 3.43, "spread": "0.44 eV, or 12% of their mean size"}, "rates": {"r²SCAN unstable mode, i THz": 2.0, "r²SCAN Vineyard prefactor from form 1, in the fixed cell, THz": 19.0, "log10 of the passages over one such saddle each way, per second, over the number of defects in the lowest form": {"100 °C": {"r²SCAN": -25.3, "PBEsol": -27.7, "RPBE": -22.5, "spread": 5.2}, "300 °C": {"r²SCAN": -11.8, "PBEsol": -13.4, "RPBE": -10.0, "spread": 3.4}, "400 °C": {"r²SCAN": -8.1, "PBEsol": -9.4, "RPBE": -6.6, "spread": 2.8}}}, "log10 of the defect's own diffusion coefficient at 300 °C, in cm²/s": {"r²SCAN": -26.1, "PBEsol": -27.7, "RPBE": -24.4}, "log10 of δD, in cm³/s": {"100 °C": {"r²SCAN": -60.2, "PBEsol": -61.3, "RPBE": -55.2, "spread": 6.1}, "300 °C": {"r²SCAN": -42.3, "PBEsol": -43.0, "RPBE": -39.0, "spread": 4.0}, "400 °C": {"r²SCAN": -37.3, "PBEsol": -37.9, "RPBE": -34.5, "spread": 3.4}}, "limiting saddle, in r²SCAN": {"moving atoms": [{"element": "Sc", "off the straight line": 1.68, "neighbours": {"Si": "2 at 2.54", "Sc": "1 at 3.25"}, "Bader charge": 1.23, "moment": 0.54}], "structure": {"elements, in order": "Si16Sc16Si32Sc31", "positions": [[3.9916, 4.1474, 6.5], [1.9958, 0.7983, 8.3317], [7.9832, 4.1474, 6.5], [5.9874, 0.7983, 8.3317], [1.9958, -0.7983, 6.5], [7.9832, 5.744, 8.3317], [9.979, -0.7983, 6.5], [7.9832, -4.1474, 8.3317], [11.9749, 4.1474, 6.5], [9.979, 0.7983, 8.3317], [5.9874, -0.7983, 6.5], [3.9916, -4.1474, 8.3317], [13.9707, -0.7983, 6.5], [11.9749, -4.1474, 8.3317], [7.9832, -5.7441, 6.5], [13.9707, 0.7983, 8.3317], [3.9916, 1.3746, 6.5], [9.979, -6.3203, 8.3317], [7.9832, 1.3746, 6.5], [5.9874, 3.5712, 8.3317], [9.979, 6.3203, 6.5], [7.9832, 8.5169, 8.3317], [9.979, -3.5711, 6.5], [7.9832, -1.3745, 8.3317], [11.9749, 1.3746, 6.5], [9.979, 3.5712, 8.3317], [5.9874, -3.5711, 6.5], [3.9916, -1.3745, 8.3317], [5.9874, 6.3203, 6.5], [11.9749, -1.3745, 8.3317], [7.9832, -8.5169, 6.5], [5.9874, -6.3203, 8.3317], [3.9924, 4.1634, 10.2226], [2.0141, 0.7905, 12.0648], [3.9608, 4.2463, 13.9764], [2.1174, 0.5663, 15.7969], [7.9727, 4.1401, 10.2016], [5.9776, 0.7957, 12.0314], [7.9822, 4.1106, 13.875], [5.9875, 0.6109, 15.819], [1.9937, -0.7961, 10.2138], [7.9881, 5.721, 12.0453], [1.9534, -0.793, 13.899], [8.011, 5.3753, 15.8383], [9.9851, -0.8057, 10.2089], [7.9845, -4.1677, 12.0641], [9.9729, -0.7908, 13.9004], [7.8584, -4.2221, 15.8291], [11.978, 4.1522, 10.2091], [9.9648, 0.7769, 12.024], [11.9613, 4.1804, 13.8912], [9.9666, 0.5937, 15.8175], [5.9792, -0.7941, 10.2082], [3.9603, -4.1487, 12.0329], [5.988, -0.7645, 13.8942], [3.9419, -4.3164, 15.808], [13.9751, -0.7822, 10.2251], [11.9969, -4.1519, 12.0748], [14.027, -0.7194, 13.9546], [12.1176, -4.1829, 15.8157], [7.9904, -5.739, 10.2187], [13.9726, 0.8062, 12.0682], [8.0374, -5.6775, 13.9804], [13.8252, 0.8182, 15.7967], [3.9917, 1.3834, 10.1998], [9.9858, -6.3145, 12.0317], [4.0088, 1.3832, 13.9139], [7.9782, 1.3725, 10.1961], [5.9743, 3.5641, 12.0579], [7.98, 1.3311, 13.9095], [5.9754, 3.6061, 15.7124], [9.9715, 6.3224, 10.1918], [7.9851, 8.5155, 12.0328], [9.9276, 6.2896, 13.9563], [7.9863, 10.7214, 17.1777], [9.9849, -3.5679, 10.2186], [7.9795, -1.3875, 12.0179], [9.978, -3.6247, 14.0075], [7.9785, -1.3727, 15.6923], [11.9737, 1.3792, 10.2137], [9.9692, 3.5465, 12.023], [11.9217, 1.3788, 13.8754], [10.0061, 3.5337, 15.6784], [5.9845, -3.5659, 10.2156], [3.979, -1.3839, 12.0541], [5.9452, -3.5626, 13.8641], [4.0437, -1.3859, 15.6687], [5.9906, 6.3269, 10.2097], [11.9881, -1.3679, 12.0507], [6.09, 6.3376, 13.9361], [11.9427, -1.3669, 15.6791], [7.9876, -8.5101, 10.2135], [6.005, -6.313, 12.0503], [8.0223, -8.5289, 13.9685], [5.9613, -6.215, 15.6958]]}}}}, "for reference, copper's vacancy on (111), calculated alike": {"migration barrier, eV": {"r²SCAN": 0.74, "PBEsol": 0.75, "RPBE": 0.63}, "activation energy, with its formation, eV": {"r²SCAN": 1.61, "PBEsol": 1.68, "RPBE": 1.35}}, "doubts": ["Some of these results are doubtful; see the notes after them."], "notes_on_the_results": {"doubts": ["The search found other magnetic states, lower by up to 0.03 eV in r²SCAN. Their energies are used, but their structures weren't relaxed again. r²SCAN tends to overstate metals' magnetism."]}, "run_times": ["r²SCAN relaxation of the crystal, and its stresses in each functional, in the DFT code (4 atoms): 109 s on 16 vCPUs (AMD EPYC).", "r²SCAN relaxation of the clean face in the DFT code (12 atoms): 17 s on 16 vCPUs (AMD EPYC).", "r²SCAN relaxation, 18 runs (59 to 96 atoms): 9 to 20 s each on one H100.", "r²SCAN single point, with a search for lower electronic states, in the DFT code, 11 runs (59 to 96 atoms): 16 to 62 s each on one H100.", "PBEsol single point, with a search for lower electronic states, in the DFT code, 11 runs (59 to 96 atoms): 12 to 24 s each on one H100.", "RPBE single point, with a search for lower electronic states, in the DFT code, 11 runs (59 to 96 atoms): 13 to 20 s each on one H100.", "r²SCAN vibrations in the DFT code, 2 runs (60 to 96 atoms): 33 to 38 s each on one H100.", "search for forms and paths on a learned potential, 4 runs (59 to 95 atoms): 278 to 731 s each on 16 vCPUs (AMD EPYC, Intel Xeon).", "r²SCAN single points on proposed structures in the DFT code, 8 runs (59 to 95 atoms): 11 to 21 s each on one H100.", "r²SCAN climbing-image elastic band in the DFT code, 7 runs (59 to 95 atoms): 19 to 59 s each on one H100.", "r²SCAN vibrations, for some of the atoms, in the DFT code, 22 runs (59 to 95 atoms): 57 to 119 s each on one H100."]}